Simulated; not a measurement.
{"property": "migration barrier of a dopant or an impurity", "host": "HfO2", "host_structure": "monoclinic", "guest": "As", "defect": "interstitial As", "charge": 3, "unpaired_electrons": 0, "choice_of_charge": "A rough first look in r²SCAN tried the charges +5, +3, +1 and −1. This one was taken as the lowest of those over part of the gap. It needn't be the stable one at a given Fermi level.", "definition": "The highest point of the lowest path that was found on which the guest can travel without end in at least one direction, counted from the defect's lowest form (a form is a relaxed local minimum), at a fixed charge and spin. As for diffusion in equilibrium, the path needn't pass through that form, though a guest that starts there has to get out of it first. The guest may take a host atom's site while that atom stays beside it (within 3.3 Å for the lowest form, unless the path has a lower one, and about 4.7 Å on the way, or 0.3 Å more in the larger cell). It leaves out the energy to form the defect, and any trapping at others.", "method": "Plane-wave PAW DFT in our DFT code, on the host's r²SCAN lattice, with the supercell fixed and all atoms free. Forms were relaxed from many starts and joined by climbing-image elastic bands, in r²SCAN at 420 eV, in 96 sites with one mean-value k-point. The search then went on from its low forms and hops in 240 sites with the Γ point. In all it took 144 relaxations and 105 bands in r²SCAN. r²SCAN's barrier is from single points on the deciding structures, at 520 eV with one mean-value k-point. HSE06's adds to each of those the change from r²SCAN to HSE06 in the 96-site cell, where both relaxed the forms and the bands. HSE06 had no search of its own. The barrier has no spin polarisation. Single points at 420 eV, with the searches' k-points, then tested the lowest form and the highest saddle against r²SCAN's triplet and, if that lay under 2.5 eV above, against a start with opposite spins. Warnings about magnetism can come from those. A charged cell has a uniform background, and no correction, which would nearly cancel in a barrier. There is no zero-point, thermal, spin–orbit or added dispersion term.", "known_errors": "Against measured barriers of interstitials, r²SCAN missed 13 in covalent semiconductors, mostly silicon, by 0.11 eV on average (at worst 0.75 too low); 5 of H, Li and He in TiO₂, SnO₂ and In₂O₃ by 0.42 eV on average (at worst 1.15 too low); and 10 loosely measured ones, most in nitrides, by 0.43 eV on average (at worst 1.15 too low). HSE06 did about as well. None was of a halogen or in HfO₂, ZrO₂ or Al₂O₃, and a measured barrier can include trapping or be along a harder direction. The search can miss a lower form or path. A second one, with other random starts and twice the effort, moved 3 of 97 barriers by over 0.1 eV. VASP, on the same structures, came within 0.02 eV of 18 r²SCAN barriers of closed-shell defects in hosts with a gap, on average, and 0.11 at worst.", "migration_barrier_eV": {"r2SCAN": 3.31, "HSE06": 3.38}, "r2SCAN_barrier_is_for_travel": "along [1 0 1]", "directions": {"about": "These are r²SCAN's as relaxed, and those by extent count from form A. Directions and planes are in the conventional cell, and stand for their equivalents, which together may span more dimensions than one path does. All but the lowest had a lighter search, and so are upper bounds.", "r2SCAN_barriers_by_extent_of_travel_eV": {"along [1 0 1]": 3.31, "in all three dimensions": 3.48}}, "path": {"about": "Structures and energies here are r²SCAN's as relaxed, before the final single points, and energies count from form A. A letter stands for all of a form's copies by symmetry, and a hop may be taken either way. Up to five of the lowest forms are listed, with those on the path. Other atoms than those named may lie well off their sites.", "forms": {"A": {"r2SCAN_energy_eV": 0.0, "is": "As 0.8 Å from a site of Hf, with a displaced Hf atom 2.5 Å from it. Nearest to the guest are 3 O at 1.74 to 1.78 Å."}, "B": {"r2SCAN_energy_eV": 0.88, "is": "As between the sites. Nearest to the guest are 3 O at 1.77 to 1.85 Å."}, "C": {"r2SCAN_energy_eV": 1.31, "is": "As between the sites. Nearest to the guest are 2 O at 1.79 to 1.81 Å and 2 O at 2.02 to 2.10 Å."}, "D": {"r2SCAN_energy_eV": 1.38, "is": "As between the sites. Nearest to the guest are 3 O at 1.84 to 1.85 Å and 2 O at 2.15 to 2.24 Å."}, "E": {"r2SCAN_energy_eV": 1.51, "is": "As 0.7 Å from a site of Hf, with a displaced Hf atom 2.6 Å from it. Nearest to the guest are 3 O at 1.72 to 1.77 Å."}, "F": {"r2SCAN_energy_eV": 2.27, "is": "As between the sites. Nearest to the guest are 3 O at 1.73 to 1.82 Å."}, "G": {"r2SCAN_energy_eV": 2.49, "is": "As between the sites. Nearest to the guest are 3 O at 1.78 to 1.80 Å."}}, "hops": [{"hop": 1, "between": ["A", "G"], "largest_moves": "As by 2.7 Å", "r2SCAN_energies_along_it_eV": [0.0, 0.46, 2.06, 2.73, 3.31, 3.1, 2.65, 2.49], "is_the_highest": true}, {"hop": 2, "between": ["G", "B"], "largest_moves": "Hf by 1.3 Å", "r2SCAN_energies_along_it_eV": [2.49, 2.72, 2.09, 1.1, 0.88]}, {"hop": 3, "between": ["B", "D"], "largest_moves": "As by 1.1 Å and O by 0.9 Å", "r2SCAN_energies_along_it_eV": [0.88, 1.38, 1.72, 1.54, 1.38]}, {"hop": 4, "between": ["B", "D"], "largest_moves": "As by 1.0 Å", "r2SCAN_energies_along_it_eV": [0.88, 1.29, 1.33, 1.64, 1.38]}, {"hop": 5, "between": ["F", "B"], "largest_moves": "Hf by 1.3 Å and As by 0.5 Å", "r2SCAN_energies_along_it_eV": [2.27, 2.44, 2.09, 1.23, 0.88]}, {"hop": 6, "between": ["A", "F"], "largest_moves": "As by 1.8 Å", "r2SCAN_energies_along_it_eV": [0.0, 0.53, 1.58, 2.22, 2.92, 2.95, 2.48, 2.27]}], "a_sequence_of_hops_that_repeats": [1, 2, 3, 4, 5, 6], "at_the_highest_saddle": "Nearest to the guest are 3 O at 1.76 to 1.90 Å."}, "r2SCAN_as_relaxed_by_sites_in_the_supercell_eV": {"96": 3.44, "240": 3.31, "96, for the larger cell's form and saddle": 3.44}, "structures": {"about": "The cells are the host's r²SCAN ones. The atoms are those within 4.5 Å of the guest, in Å from it, as r²SCAN relaxed them. The saddle needn't lie beside the lowest form.", "space_group": "P2_1/c (14)", "conventional_cell_ang": [[5.114, 0.0, 0.0], [0.0, 5.182, 0.0], [-0.871, 0.0, 5.223]], "supercell_ang": [[-3.373, 10.363, -10.446], [3.373, 10.363, 10.446], [14.471, 0.0, 5.223]], "lowest_form": ["As 0.00 0.00 0.00", "O -0.96 -0.56 -1.34", "O 1.33 -1.12 -0.34", "O 0.79 1.48 -0.58", "O -2.19 1.03 0.55", "Hf -1.22 0.29 2.16", "O -1.54 -1.59 1.52", "O 0.35 1.59 2.27", "O 0.70 -1.01 2.56", "Hf 2.51 0.45 -1.56", "Hf 0.17 -2.29 -1.98", "Hf -2.89 0.46 -1.43", "O 3.06 1.08 0.42", "O -1.63 1.95 -2.07", "Hf 1.90 -2.60 1.26", "Hf 1.97 2.59 1.23", "O 1.72 -1.03 -2.88", "Hf 0.10 3.06 -1.91", "O 1.24 1.49 -3.10", "O 0.76 -3.60 -0.41", "O -3.84 -1.11 -0.20", "O 3.57 -1.46 1.50", "O -1.61 -3.20 -2.10", "O -0.58 -1.57 -3.82", "O 1.24 3.98 -0.21", "Hf 1.54 0.43 3.89", "Hf -0.72 -2.33 3.47", "O -1.50 3.67 1.51", "O -2.37 1.80 3.05", "O 4.13 -0.63 -1.17", "O 0.31 -3.71 2.22", "Hf -3.25 -2.62 1.22", "Hf -3.28 2.68 1.21", "O -1.88 -0.58 3.96"], "highest_saddle": ["As 0.00 0.00 0.00", "O -0.02 -1.34 1.13", "O -1.55 0.91 0.40", "O 0.60 1.29 1.26", "O 0.98 -1.19 -1.83", "O 1.31 1.47 -1.51", "O -1.91 -1.55 -0.73", "Hf -0.92 0.28 2.53", "Hf -0.32 2.66 -0.51", "Hf -0.31 -2.89 -0.47", "Hf 2.79 0.09 -1.26", "O -1.07 1.76 -2.31", "Hf 0.08 0.29 -3.16", "Hf -3.33 -0.19 0.03", "O -2.59 -0.75 1.99", "O 2.61 -0.83 2.01", "O 3.12 -1.78 -0.71", "O -1.57 -0.85 -3.37", "O 3.71 0.92 0.26", "Hf 1.53 -2.30 2.66", "O -0.10 -1.20 3.71", "O -1.97 1.85 2.98", "O 0.85 -3.75 1.18", "O 0.36 3.89 0.99", "O -2.06 3.51 -0.69", "O 0.36 1.34 3.91", "Hf 1.47 2.85 2.65", "O -1.05 -3.44 -2.32", "O -3.85 1.29 -1.39", "O 1.29 -3.90 -1.45", "Hf 2.36 -2.50 -2.70", "O 0.76 4.02 -1.64", "Hf -2.77 -2.32 -2.62"]}, "warnings_in_any_run_including_those_set_aside": {"cutoff_below_recommended": "The cutoff of 420 eV is below the recommended 500 eV.", "changed_orbitals": "An atom's p, d or f electrons moved to other orbitals or atoms between two SCF runs.", "neb_end_point": "The last end point is at least 0.376 eV higher than another geometry on the same side of the energy maximum, so the barrier from this end point is underestimated."}, "run_times": ["a first look at one charge, with several r²SCAN relaxations side by side, in our DFT code (97 atoms): 348 s on 16 vCPUs (AMD EPYC).", "a stretch of the search, which is many r²SCAN relaxations and elastic bands, in our DFT code, 6 runs (97 to 241 atoms): 617 to 6,878 s each on 16 vCPUs (AMD EPYC).", "r²SCAN single point, in our DFT code, 2 runs (97 atoms): 33 to 34 s each on 16 vCPUs (AMD EPYC).", "r²SCAN single point, at the higher cutoff and on the finer mesh, in our DFT code, 3 runs (241 atoms): 122 to 147 s each on 16 vCPUs (AMD EPYC).", "relaxations in r²SCAN and then in HSE06, in our DFT code (97 atoms): 181 s on 16 vCPUs (AMD EPYC).", "elastic bands in r²SCAN and then in HSE06, with their ends' relaxations, in our DFT code, 2 runs (97 atoms): 943 to 1,125 s each on 16 vCPUs (AMD EPYC).", "HSE06 single point, in our DFT code (97 atoms): 119 s on 16 vCPUs (AMD EPYC).", "r²SCAN single points that test a closed shell against spin-polarised states, in our DFT code, 3 runs (97 to 241 atoms): 85 to 317 s each on 16 vCPUs (AMD EPYC)."]}